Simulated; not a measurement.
{"formula": "TaNiRhGa", "space_group": "I-4m2", "property": "magnetic ground state among collinear orders", "method": {"name": "r²SCAN", "program": "dft", "known_error": "On metals of V to Ni other than oxides and halides in our tests, it told rightly whether a magnet has a net moment or is an antiferromagnet in 82 of 96, made strong magnets' net moments 14% too large on average, and gave moments to 13 of 22 that have no magnetic order. Its competing phases and elements may have used any of our builds. Put on one zero, their energies agreed within 0.13 meV per atom in nine of ten, but about one magnetic run in fifty ended in another state."}, "notes": ["The moments are spins alone, and a site's is that within a sphere whose radius is about 0.4 of its atom's shortest bond.", "The values with spin–orbit coupling rest on a further run, with no atom moved and the spins started along c. All the others leave it out.", "Moments that are too large can reverse the polarisation's sign, as they do in iron.", "In our tests r²SCAN made most magnetic metals' net moments too large, a few by over half. A weak moment can be several times too large, and even a large one may not be real."], "caution": "Some of these results are doubtful; see the notes after them.", "values": {"magnetic_order": "ferromagnetic", "kind_of_order_is_decided_in_this_method": true, "net_moment_μB_per_formula_unit": 1.03, "magnetisation_T": 0.21, "site_moments_μB": {"Ta": 0.14, "Ni": 0.6, "Rh": 0.21, "Ga": 0.04}, "spin_polarisation_at_fermi_level_percent": -15, "with_spin_orbit": {"sizes_of_spin_moments_μB": {"Ni": 0.6, "Rh": 0.21}, "net_spin_moment_μB_per_formula_unit": 1.02}, "without_it_on_the_same_k_points": {"sizes_of_spin_moments_μB": {"Ni": 0.6, "Rh": 0.21}, "net_spin_moment_μB_per_formula_unit": 1.03}, "list_of_orders": [{"order": "parallel spins", "energy_meV_per_magnetic_atom": 0}, {"order": "spins opposed in none of the Ni–Ni pairs at 3.99 Å, half at 4.51 Å and all at 7.04 Å", "energy_meV_per_magnetic_atom": 31}, {"order": "spins opposed in all of the Ni–Ni pairs at 3.99 Å, half at 4.51 Å and none at 7.04 Å", "energy_meV_per_magnetic_atom": 36}, {"order": "spins opposed in half of the Ni–Ni pairs at 3.99 Å, 1/4 at 4.51 Å and none at 7.04 Å", "energy_meV_per_magnetic_atom": 37}]}, "structure": {"cell": {"a": 3.989, "c": 7.038}, "sites": [["Ta", "2a", 0, 0, 0], ["Ni", "2c", 0, 0.5, 0.25], ["Rh", "2d", 0, 0.5, 0.75], ["Ga", "2b", 0, 0, 0.5]], "relaxed_in": "r²SCAN", "starting_structure": "a calculated one from the Alexandria database"}, "ground_state": {"method": "r²SCAN", "program": "dft", "energy_above_hull_meV_per_atom": 67}, "notes_on_the_results": {"notes": ["By their coarse meshes of k-points, the list's energies can be several meV off.", "The polarisation is averaged over about 0.1 eV, and is negative since it favours the minority spin.", "This is the lowest state found from nine collinear starts. The list's distances and energies, per Ni, are from rougher runs with fewer k-points, on the structure relaxed from parallel spins. With the full k-points, and relaxed only where that promised a gain, the best other state of short period (spins opposed in all of the pairs at 3.99 Å, half at 4.51 Å and none at 7.04 Å) lies 38 meV per Ni higher. An order that turns over less often, as with two layers up and two down, or unevenly, as with one spin in four, lies closer to parallel spins, at +31 meV per Ni in the rougher runs, but isn't counted as the best other state. The list leaves out further states, from +39 up."]}}